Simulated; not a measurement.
{"formula": "ZrMoSi", "space_group": "Pnma", "property": "orbital make-up of the electronic states", "method": {"name": "r²SCAN, with Löwdin's projections of the states", "program": "our DFT code", "known_error": "In our tests on 61 crystals, our DFT code and VASP agreed within 0.05 eV on a centre and 1 point on a share nine times in ten, but another choice of orbitals often changes a share by 10 to 60% of itself, and typically moves a centre by 0.1 eV, or by 0.3 for an early metal's d and 0.7 for a metal's p."}, "notes": ["Our DFT code projects the states on free atoms' orbitals, made orthogonal by Löwdin's method, and our own script averages over energy, so counts and shares are approximate.", "A shell's centre is the mean energy of the middle 80% of its filled states, over all its element's atoms, and its marks are the means around their 10% and 90% points. Its count includes its share of the bonds, so a formally empty shell has one too.", "Energies are from the Fermi level, and states are counted down to −17 eV. A shell may have gaps between its marks, so its centre is a mean and needn't be a level. Weight in a distant band can pull a mark far out, and the centre too.", "Densities of states are of both spins, and are converged to about 5%, except beside narrow peaks and in dips. Those at the Fermi level are averaged over about 0.1 eV, so beside a steep edge they take in its tail.", "The rest of the states lies in shells that aren't named, such as most elements' outer s, or in no orbital, as between the atoms. Most metals' empty p shells aren't projected on, so their neighbours' counts and shares take in part of that weight."], "values": {"filled_shells": {"Zr 4d": {"electrons_per_atom": 3.1, "centre_eV": -2.4, "lower_mark_eV": -6.0, "upper_mark_eV": -0.8}, "Mo 4d": {"electrons_per_atom": 5.3, "centre_eV": -2.62, "lower_mark_eV": -5.2, "upper_mark_eV": -1.0}, "Si 3p": {"electrons_per_atom": 2.9, "centre_eV": -3.48, "lower_mark_eV": -5.2, "upper_mark_eV": -1.6}}, "states_at_the_fermi_level_per_eV_per_atom": 0.42, "mean_states_per_eV_per_atom_in_ranges_from_the_fermi_level": {"−1.5 to 0 eV": 0.52, "−0.3 to 0 eV": 0.39, "0 to 0.3 eV": 0.44, "0 to 1.5 eV": 0.72}, "shares_at_the_fermi_level_percent": {"Mo 4d": 49, "Zr 4d": 39, "Si 3p": 7, "the rest": 5}, "states_at_the_fermi_level_per_eV_per_atom_of_its_element": {"Zr 4d": 0.49, "Mo 4d": 0.61, "Si 3p": 0.083}}, "structure": {"cell": {"a": 6.979, "b": 3.526, "c": 8.219}, "sites": [["Zr", "4c", 0.0432, 0.25, 0.1679], ["Mo", "4c", 0.131, 0.25, 0.561], ["Si", "4c", 0.2569, 0.25, 0.8631]], "relaxed_in": "r²SCAN", "starting_structure": "a calculated one from the Materials Project"}, "ground_state": {"method": "r²SCAN", "program": "our DFT code", "energy_above_hull_meV_per_atom": 0, "magnetic_order": "none"}, "notes_on_the_results": {"notes": ["Within 1.5 eV of the Fermi level the density of states, per eV and atom and averaged over about 0.1 eV, is highest (1.30) at the lower end of that range. Within 1.5 eV of the Fermi level it is lowest (0.20) at −0.50 eV."]}, "run_times": {"this_property": ["Our DFT code, r²SCAN single point with density of states (12 atoms, 250 k-points, 1,520-point k-mesh for the density of states): 29 s on 16 vCPUs (AMD EPYC)."]}}